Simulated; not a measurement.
{"formula": "Pd13Ge2", "space_group": "P-1", "property": "relaxed structure and formation energy", "method": {"name": "r²SCAN", "program": "dft", "known_error": "On alloys and other crystals with few anions or none in our tests, it missed measured formation enthalpies by 0.05 eV per atom and volumes by 1.5% on average. Its competing phases and elements may have used one too. Put on one zero, their energies agreed within 0.13 meV per atom in nine of ten, but about one magnetic run in fifty ended in another state."}, "notes": ["A learned potential took the relaxation's first steps, and DFT finished it. No distortion of lower symmetry was looked for, except any that an order of spins or orbitals brings, so the crystal may be unstable against one.", "The hull is built from a list of measured and predicted phases of these elements, in the same method. Most of those were relaxed by a learned potential and then loosely by DFT, which in a few left the potential's cell as it was.", "In our tests the cohesive energies of 22 transition metals missed by 0.4 eV per atom on average, and a compound carries its elements' errors in proportion.", "The states at the Fermi level are averaged over about 0.1 eV.", "A label such as Pd1 counts that element's sites, in the structure's order.", "The formation energy is relative to fcc Pd (ferromagnetic in r²SCAN, unlike the real metal; the moments lower it by about 10 meV per atom) and diamond Ge.", "Our list of phases has no other structure of this formula, so none was compared."], "structure": {"cell": {"a": 5.027, "b": 6.525, "c": 7.48, "alpha": 69.4, "beta": 78.65, "gamma": 80.85}, "sites": [["Pd", "1a", 0, 0, 0], ["Pd", "2i", 0.054, 0.4179, 0.7069], ["Pd", "2i", 0.2144, 0.1801, 0.2214], ["Pd", "2i", 0.252, 0.5949, 0.9465], ["Pd", "2i", 0.2759, 0.0005, 0.6457], ["Pd", "2i", 0.4432, 0.3889, 0.3932], ["Pd", "2i", 0.4797, 0.8021, 0.1409], ["Ge", "2i", 0.1614, 0.7846, 0.4466]], "relaxed_in": "r²SCAN", "before_relaxation": {"source": "a calculated one from the Alexandria database", "space_group": "P-1", "cell": {"a": 5.067, "b": 6.586, "c": 7.555, "alpha": 69.52, "beta": 78.4, "gamma": 80.91}, "sites": [["Pd", "1a", 0, 0, 0], ["Pd", "2i", 0.0537, 0.4163, 0.7076], ["Pd", "2i", 0.2128, 0.1806, 0.222], ["Pd", "2i", 0.2521, 0.595, 0.9457], ["Pd", "2i", 0.2794, 0.0008, 0.6478], ["Pd", "2i", 0.4425, 0.3886, 0.3939], ["Pd", "2i", 0.4786, 0.8013, 0.1409], ["Ge", "2i", 0.158, 0.7851, 0.4495]]}}, "values": {"formation_energy_eV_per_atom": -0.216, "energy_above_hull_meV_per_atom": 32, "cohesive_energy_eV_per_atom": 4.29, "band_gap_eV": 0.0, "states_at_fermi_level_per_eV_per_atom": 0.65, "unenhanced_sommerfeld_coefficient_mJ_per_K2_per_mol_of_atoms": 1.54, "density_g_per_cm3": 11.33, "volume_Å3_per_atom": 14.94, "magnetic_order": "none", "dimensions_of_bonding": 3, "is_polar": false, "nearest_neighbours_Å": {"Pd–Ge": 2.44, "Pd–Pd": 2.67}, "neighbours": {"Pd1 and Pd4": "12 Pd at 2.67 to 3.09 Å", "Pd2": "2 Ge at 2.50 and 2.56 Å and 11 Pd at 2.72 to 3.07 Å", "Pd3": "2 Ge at 2.56 and 2.86 Å and 11 Pd at 2.67 to 3.09 Å", "Pd5": "2 Ge at 2.49 and 2.57 Å and 10 Pd at 2.72 to 3.03 Å", "Pd6": "2 Ge at 2.44 and 2.86 Å and 9 Pd at 2.67 to 2.85 Å", "Pd7": "1 Ge at 2.50 Å and 11 Pd at 2.70 to 3.07 Å", "Ge": "9 Pd at 2.44 to 2.86 Å"}, "shortest_distances_of_other_pairs_Å": {"Ge–Ge": 3.29}, "lowest_mixture_of_other_formulas": [{"formula": "Pd5Ge", "space_group": "C2/m", "share_of_atoms": 0.8, "formation_energy_eV_per_atom": -0.31, "structure_is_from": "the Materials Project"}, {"formula": "Pd", "share_of_atoms": 0.2}], "energy_above_that_mixture_meV_per_atom": 32}, "notes_on_the_results": {"notes": ["The relaxed crystal is itself among the listed phases, one from Alexandria.", "No lower state came from starting with parallel or opposed spins."]}, "run_times": {"relaxation_and_ground_state": ["The learned potential PET-MAD, first guess at the structure, which DFT may not use (15 atoms): 24 s on 4 vCPUs (AMD EPYC).", "r²SCAN single point, 12 runs: from 12 s (15 atoms, 45 k-points, spin-polarised) to 53 s (30 atoms, 84 k-points, spin-polarised, light settings) on 16 vCPUs (AMD EPYC), summing to 4.8 min.", "r²SCAN relaxation (15 atoms, 180 k-points, 6 steps): 31 s on 16 vCPUs (AMD EPYC).", "r²SCAN single point with band energies (15 atoms, 240 k-points, bands at 504 k-points): 39 s on 16 vCPUs (AMD EPYC).", "Together these used 96 vCPU-minutes."]}}